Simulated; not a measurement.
{"material": "amorphous Si₆₅Ge₃₅ oxide", "family": "silicate glasses and oxynitrides", "design": {"base": "Si", "second": "Ge", "second_percent": 35, "third": null, "third_percent": 0, "fourth": null, "fourth_percent": 0, "nitrogen": 0}, "nominal_atomic_percent": {"Ge": 11.67, "O": 66.67, "Si": 21.67}, "method": "One cell of this glass, which learned potentials quenched from the melt and DFT then relaxed. One cell's values scatter about the glass's. Springs kept the hot anions from pairing. So fast a quench leaves more disorder than a real glass has, and the composition may really crystallise or unmix. VASP then calculated the cells in r²SCAN+rVV10 at one k-point, without spin. A learned potential proposes how the ions follow a strain or a field, and directions in which it slides are pinned. That can leave one cell's modulus a fifth too high. The moduli are Voigt's averages, an upper bound. Neighbours are counted within 1.32 times the cation's usual distance to its three nearest anions, and their means are over the cations. The mean bond length averages each kind of bond's median. The formation energy is from the elements' crystals and molecules, with no correction. The electrons' responses are plain r²SCAN's. The spectrum is of independent electrons on a finer mesh, with the empty bands raised by HSE06's shift. Tauc's line is fitted where α is 30,000 to 200,000 per cm, and no gap is given where it ends well below the cells' lowest transitions. The index is at 633 nm, from ε∞ in a finite field, with that spectrum's dispersion.", "check_against_measurements": {"summary": "Against measurements on dense films and bulk glasses of oxides and oxynitrides, this method's mean error, and its root-mean-square error in a change, were: density 1% low and 5% (45 cases); Young's modulus 18% low and 21% (29 cases); index 1% high and 3% (34 cases); dielectric constant κ 3% low and 37% (76 cases); Tauc gap 13% low and 23% (31 cases, and 1 with no value). Over amorphous materials of all sorts, they were 1% high and 2% for 50 bond lengths, and 1% high and 13% for 53 coordination numbers. No formation energy or thermal conductivity was compared.", "properties": {"density": {"bar": "met", "least_change_taken_as_resolved": "12%"}, "Young's modulus": {"bar": "missed, with an error in a change of 21% (23% among films), against a bar of 11% and 64% for predicting no change", "least_change_taken_as_resolved": "26%"}, "refractive index": {"bar": "missed, with an error in a change of 4.1% among films, against a bar of 3.5% and 19% for predicting no change", "least_change_taken_as_resolved": "7%"}, "dielectric constant κ": {"bar": "missed, with an error in a change of 37% (45% among films), against a bar of 15% and 90% for predicting no change", "least_change_taken_as_resolved": "57%"}, "Tauc gap": {"bar": "missed, with an error in a change of 23%, against a bar of 9% and 39% for predicting no change", "least_change_taken_as_resolved": "26%"}, "mean bond length": {"bar": "missed, with an error in a change of 2.7% among films, against a bar of 2% and 22% for predicting no change", "least_change_taken_as_resolved": "4%"}, "mean coordination number": {"bar": "missed, with an error in a change of 13% (15% among films), against a bar of 10% and 69% for predicting no change", "least_change_taken_as_resolved": "17%"}}}, "atoms_in_the_cell": {"Ge": 12, "O": 68, "Si": 22}, "density_g_per_cm3": 2.773, "youngs_modulus_gpa": 59.575, "mean_coordination": 4.029, "mean_bond_length_angstrom": 1.665, "formation_energy_ev_per_atom": -2.507, "static_dielectric_constant": 4.429, "refractive_index": 1.53, "bulk_modulus_gpa": 31.988, "shear_modulus_gpa": 25.04, "electronic_dielectric_constant": 2.308, "hse06_gap_between_levels_at_gamma_ev": 4.688, "failures": [], "structure_from_the_learned_potential": {"cubic_cell_side_angstrom": 11.601, "positions_angstrom": {"Ge": [[3.288, 3.203, 4.126], [2.489, 1.835, 10.297], [5.896, 4.814, 3.177], [10.184, 4.875, 9.16], [1.698, 4.418, 8.622], [6.038, 8.595, 4.744], [5.544, 11.36, 0.47], [5.707, 6.827, 7.693], [10.661, 7.732, 7.817], [5.019, 8.804, 10.014], [5.783, 6.413, 0.502], [6.097, 3.452, 11.151]], "O": [[9.329, 8.669, 2.004], [2.209, 9.525, 2.804], [3.04, 2.107, 5.436], [9.808, 5.423, 10.771], [11.538, 8.192, 9.308], [7.267, 8.058, 3.622], [1.845, 6.649, 5.436], [7.793, 3.711, 11.354], [3.412, 8.009, 9.984], [7.498, 6.329, 0.14], [3.343, 2.163, 2.748], [5.123, 4.885, 11.408], [1.894, 6.014, 9.26], [0.099, 9.705, 1.17], [5.842, 1.05, 3.277], [4.006, 6.517, 7.794], [0.302, 0.645, 7.486], [1.533, 0.288, 1.943], [5.295, 7.988, 0.072], [4.48, 9.947, 8.629], [5.723, 2.988, 9.548], [8.073, 1.621, 2.001], [11.078, 2.206, 5.491], [2.173, 9.269, 5.342], [6.138, 3.487, 2.041], [0.886, 1.236, 9.994], [2.078, 8.139, 7.661], [3.704, 0.587, 10.003], [5.406, 0.997, 5.769], [9.424, 8.921, 8.32], [9.565, 9.036, 4.576], [2.053, 4.421, 6.914], [9.424, 1.496, 7.437], [11.469, 4.885, 5.604], [9.907, 3.928, 3.79], [11.485, 8.132, 6.336], [9.499, 11.128, 1.004], [8.831, 11.263, 3.504], [6.287, 5.158, 7.881], [3.498, 0.566, 7.455], [5.419, 6.185, 2.233], [9.177, 3.835, 6.267], [0.056, 3.96, 8.995], [4.401, 8.461, 4.096], [2.769, 3.304, 9.418], [2.672, 2.139, 0.382], [4.596, 3.062, 7.254], [5.735, 10.341, 10.744], [6.196, 7.549, 6.151], [8.946, 3.699, 8.87], [4.75, 4.187, 4.314], [1.992, 4.345, 4.206], [6.18, 7.818, 9.051], [6.896, 10.969, 1.553], [9.093, 4.928, 1.64], [7.471, 4.972, 3.866], [10.915, 10.832, 9.529], [9.737, 9.052, 11.064], [3.889, 11.029, 4.201], [9.479, 6.591, 3.63], [6.332, 10.339, 4.824], [7.093, 2.7, 7.374], [11.457, 10.646, 3.557], [10.103, 6.092, 7.904], [1.9, 10.691, 8.851], [5.908, 1.676, 0.487], [4.021, 11.548, 1.291], [10.214, 11.29, 5.747]], "Si": [[3.456, 11.161, 8.722], [8.972, 5.108, 3.225], [2.888, 1.108, 1.61], [10.442, 3.69, 5.285], [3.185, 9.553, 4.106], [2.851, 7.212, 8.72], [1.462, 5.086, 5.557], [10.671, 1.01, 6.529], [0.589, 0.028, 8.952], [8.349, 0.01, 2.01], [10.09, 9.607, 0.924], [5.909, 3.58, 8.028], [10.041, 10.563, 4.343], [0.934, 10.436, 2.364], [4.153, 1.689, 6.529], [5.384, 0.019, 4.496], [10.378, 9.316, 9.617], [1.511, 8.054, 6.174], [6.496, 1.931, 2.095], [8.668, 2.916, 7.489], [8.554, 5.11, 0.145], [8.888, 8.083, 3.462]]}}, "structure_relaxed_by_dft": {"cubic_cell_side_angstrom": 11.556, "positions_angstrom": {"Ge": [[3.263, 3.184, 4.12], [2.509, 1.842, 10.259], [5.876, 4.792, 3.177], [10.122, 4.87, 9.097], [1.684, 4.412, 8.56], [6.016, 8.542, 4.719], [5.546, 11.324, 0.446], [5.683, 6.778, 7.676], [10.577, 7.729, 7.754], [5.021, 8.77, 9.986], [5.755, 6.42, 0.53], [6.051, 3.455, 11.14]], "O": [[9.297, 8.64, 2.002], [2.206, 9.461, 2.761], [2.982, 2.075, 5.415], [9.77, 5.434, 10.708], [11.447, 8.17, 9.256], [7.235, 7.987, 3.593], [1.844, 6.653, 5.411], [7.753, 3.725, 11.299], [3.404, 7.974, 9.967], [7.481, 6.336, 0.205], [3.345, 2.137, 2.75], [5.086, 4.912, 11.356], [1.826, 6.017, 9.196], [0.103, 9.642, 1.116], [5.84, 1.06, 3.277], [3.975, 6.485, 7.775], [0.338, 0.641, 7.492], [1.527, 0.275, 1.903], [5.283, 8.007, 0.107], [4.463, 9.885, 8.589], [5.673, 2.971, 9.537], [8.066, 1.647, 1.998], [11.081, 2.206, 5.505], [2.158, 9.272, 5.31], [6.083, 3.48, 2.001], [0.895, 1.244, 9.999], [2.074, 8.149, 7.632], [3.72, 0.587, 9.96], [5.362, 0.974, 5.758], [9.345, 8.932, 8.249], [9.502, 8.997, 4.578], [2.083, 4.41, 6.861], [9.403, 1.473, 7.419], [11.426, 4.89, 5.618], [9.92, 3.894, 3.776], [11.431, 8.135, 6.292], [9.494, 11.101, 1.005], [8.816, 11.242, 3.507], [6.257, 5.109, 7.852], [3.429, 0.532, 7.421], [5.385, 6.177, 2.26], [9.131, 3.797, 6.238], [0.03, 3.941, 8.882], [4.376, 8.406, 4.084], [2.759, 3.319, 9.382], [2.715, 2.149, 0.385], [4.548, 3.025, 7.234], [5.777, 10.315, 10.668], [6.182, 7.51, 6.137], [8.884, 3.686, 8.836], [4.74, 4.146, 4.323], [1.976, 4.342, 4.168], [6.175, 7.756, 9.04], [6.894, 10.945, 1.547], [9.104, 4.89, 1.623], [7.472, 4.895, 3.837], [10.843, 10.807, 9.519], [9.633, 9.015, 11.009], [3.883, 10.984, 4.148], [9.463, 6.551, 3.621], [6.323, 10.286, 4.79], [7.046, 2.646, 7.358], [11.414, 10.563, 3.515], [10.003, 6.094, 7.845], [1.884, 10.627, 8.895], [5.902, 1.667, 0.472], [4.025, 11.491, 1.284], [10.233, 11.233, 5.734]], "Si": [[3.435, 11.096, 8.698], [8.974, 5.063, 3.205], [2.892, 1.095, 1.603], [10.422, 3.677, 5.285], [3.173, 9.513, 4.066], [2.825, 7.202, 8.695], [1.464, 5.09, 5.523], [10.667, 1.0, 6.527], [0.584, 0.028, 8.967], [8.343, 0.035, 2.009], [10.042, 9.565, 0.903], [5.863, 3.534, 8.011], [10.016, 10.512, 4.333], [0.934, 10.371, 2.315], [4.098, 1.657, 6.507], [5.373, 0.014, 4.472], [10.284, 9.295, 9.568], [1.503, 8.059, 6.145], [6.481, 1.928, 2.082], [8.618, 2.88, 7.465], [8.53, 5.108, 0.147], [8.855, 8.037, 3.449]]}}, "run_times": ["melt and quench on the learned potential PET-MAD-S 1.6, 6 runs (99 to 102 atoms): 3,824 to 5,424 s each on 4 vCPUs (Intel Xeon).", "r²SCAN+rVV10 relaxation in VASP, 6 runs (99 to 102 atoms): 489 to 1,653 s each on 16 vCPUs (AMD EPYC, Intel Xeon).", "r²SCAN response to a field in VASP, 4 runs (99 to 102 atoms): 1,089 to 2,707 s each on 16 vCPUs (AMD EPYC, Intel Xeon).", "r²SCAN+rVV10 force constants in VASP, 4 runs (99 to 102 atoms): 758 to 1,181 s each on 16 vCPUs (AMD EPYC, Intel Xeon).", "r²SCAN+rVV10 elastic constants in VASP, 6 runs (99 to 102 atoms): 1,521 to 2,705 s each on 16 vCPUs (AMD EPYC, Intel Xeon).", "HSE06 levels in VASP, 4 runs (99 to 102 atoms): 212 to 303 s each on 16 vCPUs (AMD EPYC, Intel Xeon).", "r²SCAN optical spectrum in VASP, 4 runs (99 to 102 atoms): 696 to 1,074 s each on 16 vCPUs (AMD EPYC, Intel Xeon).", "r²SCAN response to a field in VASP (again, by damped steps, as the Born charges had missed their sum rule), 2 runs (99 to 102 atoms): 1,518 to 3,110 s each on 16 vCPUs (AMD EPYC, Intel Xeon)."]}